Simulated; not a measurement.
{"formula": "CsAmCl6", "space_group": "R-3m", "property": "refractive index and optical absorption", "method": {"name": "r²SCAN+rVV10 by independent particles, moved to HSE06's gap, without excitons, local fields, phonons or spin–orbit coupling", "program": "dft", "known_error": "We have no test on magnets, and in our tests on 54 other crystals with direct gaps over 1.2 eV, it missed the refractive index measured below the gap by 3% on average."}, "notes": ["Spin–orbit coupling, which is left out, splits a partly filled f shell, and may change the gap and this spectrum markedly.", "The onsets share the error of HSE06's gap. We have no test on such magnets, and in our tests on four magnetic dioxides of actinides HSE06 missed the measured gap by 0.3 eV on average.", "The remaining notes are on the crystal's structure and ground state.", "Rough estimates, from structures that learned potentials relaxed, put some other structures of this formula higher, and DFT didn't calculate them.", "Nearly all the compounds of Am from which the hull is built are copies of like elements' compounds, so a missing competing phase is likelier than usual.", "A partly filled 5f shell has several states in r²SCAN, and a calculation can end in one that is up to 0.1 eV per atom above the lowest, with another gap and another ranking of the magnetic orders. In our tests against measurement, r²SCAN bound trivalent americium too weakly, by about 0.8 eV for each Am atom, and tetravalent by 0.4. So it can make americium divalent where it really isn't.", "r²SCAN puts the filled 5f levels of americium too high and the empty ones too low, so the real gap may be much wider than r²SCAN's, as it was by 1.5 to 2 eV in our tests of three dioxides.", "r²SCAN+rVV10 can choose the wrong magnetic order, or give one to a crystal that really has none."], "caution": "Some of these results are doubtful; see the notes after them.", "structure": {"cell": {"a": 9.807, "c": 9.006}, "sites": [["Cs", "3a", 0, 0, 0], ["Am", "3b", 0, 0, 0.5], ["Cl", "18h", 0.1199, 0.8801, 0.6642]], "relaxed_in": "r²SCAN+rVV10", "starting_structure": "a guess, made by putting other elements into another crystal's structure, with its cell estimated from like compounds, by learned potentials and a fit to DFT's volumes"}, "values": {"refractive_index_at_long_wavelengths": 2.07, "electronic_permittivity": 4.28, "refractive_index_at_589_nm": 2.6, "refractive_index_at_589_nm_by_polarisation": {"across c": 2.54, "along c": 2.71}, "birefringence_at_long_wavelengths": 0.049, "birefringence_at_589_nm": 0.33, "abbe_number": null, "onset_of_direct_absorption_at_1_per_μm_eV": 1.69, "onset_above_band_gap_eV": 0.35, "onset_of_direct_absorption_at_10_per_μm_eV": 2.08, "direct_absorption_at_589_nm_per_μm": 12, "efficiency_of_an_ideal_solar_cell_0.5_μm_thick_by_direct_absorption_percent": 21.4}, "ground_state": {"method": "r²SCAN+rVV10", "program": "dft", "energy_above_hull_meV_per_atom": 88, "magnetic_order": "antiferromagnetic"}, "notes_on_the_results": {"notes": ["Every transition is moved up by 0.83 eV, which makes the least direct gap 1.50 eV, as in HSE06. The band gap in HSE06 is 1.34 eV, and without phonons nothing is absorbed between the two.", "The transition across r²SCAN+rVV10's least direct gap is forbidden or nearly so: its Kane energy 2|p|²/m is under 0.01 eV. The first transition at that point whose mean Kane energy is 1 eV or more lies 2.76 eV higher.", "Some polarisation reaches 1 per μm at 1.68 eV, and at 1.90 eV all of them do, a spread of 0.23 eV. By axis, it is first reached at 1.68 eV across c and 1.89 eV along c.", "Up to 9 eV, the mean ε₂, smoothed by 0.1 eV, has 5 peaks, of which the lowest in energy and the most prominent are 3.0 at 2.2 eV, 3.4 at 2.9 eV, 4.1 at 4.2 eV and 3.3 at 7.0 eV.", "Light of 589 nm lies above the direct gap, so the index there is the real part of a complex one, which we haven't tested and which can change fast with the wavelength. The mean index doesn't rise from 656 nm to 486, where it is 2.53 and 2.08, so it has no Abbe number.", "Sunlight (AM1.5G) offers 34.9 mA/cm² above the band gap of 1.34 eV, of which a film 500 nm thick on a mirror, with no reflection at its front, absorbs 22.4 by direct transitions. With only the radiative loss of a perfect absorber with that gap, a film's efficiency would be 21.4%. That is as uncertain as the absorption near the edge.", "The shift exceeds the gap that it corrects, so the strength of the absorption near the edge is uncertain. Where that absorption is strong, the index is uncertain too, even at long wavelengths. In a magnet one shift for all transitions is crude, and those within an ion's own shell, which colour many such crystals, are missing. With Am, spin–orbit coupling could lower the edge by anything from almost nothing to about 1.2 eV, and no value from this spectrum is corrected for that. If p, d or f levels of Am form a band edge, spin–orbit coupling mixes them, which can brighten a weak or forbidden transition, though not one that parity forbids, and can shrink the spread between polarisations. r²SCAN+rVV10 misplaces the f levels of Am, so the transitions from or to them are unreliable.", "The order of its spins splits polarisations that the given structure makes alike, so the spread of the onsets is unsure, and the birefringence may owe something to that order.", "The remaining notes are on the crystal's structure and ground state.", "The ground state's moments on americium are the spins alone, without the orbital moments that spin–orbit coupling brings. The real moments on americium, and their order, may be quite different, or they may vanish."]}, "run_times": {"this_property": ["HSE06 single point with band energies (16 atoms, 20 k-points, bands at 8 k-points, spin-polarised): 14 min on 16 vCPUs (Intel Xeon).", "HSE06 single point with band energies (16 atoms, 20 k-points, bands at 8 k-points, spin-polarised): 7.2 min on 32 vCPUs (Intel Xeon).", "PBEsol+U single point, 6 runs (16 atoms, 6 k-points, spin-polarised): 25 to 89 s each on 4 vCPUs (Intel Xeon), summing to 4.9 min.", "PBEsol+U search for the lowest filling of the orbitals (16 atoms, 6 k-points, spin-polarised, light settings): 2.1 min on 4 vCPUs (Intel Xeon).", "r²SCAN+rVV10 single point with independent-particle optics, 2 runs (16 atoms, 80 k-points, spin-polarised): 63 s (1 k-point for the optics, 50 empty bands) and 15 min (111 empty bands, k·p interpolation between the k-points) on 16 vCPUs (Intel Xeon).", "Together these used 12 vCPU-hours."]}}